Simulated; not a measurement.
{"formula": "Ba2WS5", "space_group": "I4mm", "property": "lattice thermal conductivity", "of": {"temperature_K": 300}, "method": {"name": "the phonons' Boltzmann equation with three-phonon, four-phonon and isotope scattering, and wave-like tunnelling between branches, on forces from r²SCAN+rVV10", "program": "The DFT code, phono3py 4.13 and FourPhonon 1.3, with our own scripts for the force constants", "known_error": "In our test of r²SCAN near 300 K on 7 crystals with such strongly damped phonons, it was typically a factor of 1.4 from the measured value, and mostly too low."}, "notes": ["The crystal is taken as perfectly ordered, and any mixing of its elements on one kind of site, as in a solid solution, would usually lower the conductivity, and greatly if their masses differ widely.", "The conductivity is a mean over directions, for the perfect lattice as it is at 0 K, whether or not that survives to this temperature.", "The force constants were fitted to the forces in 140 randomly displaced supercells, with Born charges found by perturbation theory with r²SCAN.", "The strongest bonds set the cubic forces' share, which says little of a loosely held atom.", "The carriers' medians are weighted by the heat that each mode carries, and that of the free path needn't be the product of the other two. These medians follow whichever modes still carry the heat, so more scattering can raise them.", "Branches are counted from the lowest at each wavevector.", "The phonons' mesh has 1,458 wavevectors, and a listed mode's share of the heat is that of all its equivalent wavevectors together. The modes nearest Γ also stand for the longer waves that the mesh misses, so their shares, and those of the lowest frequencies, depend on the mesh.", "Tunnelling between branches is in the conductivity, and is left out of the shares of the heat and of the medians.", "An element's sites are numbered in the order in which the structure lists them.", "Wavevectors q are in the reciprocal axes of the conventional cell.", "The values leave out spin–orbit coupling."], "caution": "Some of these results are doubtful; see the notes after them.", "structure": {"cell": {"a": 7.129, "c": 8.515}, "sites": [["Ba", "4b", 0, 0.5, 0], ["W", "2a", 0, 0, 0.1951], ["S", "2a", 0, 0, 0.9451], ["S", "8c", 0.227, 0.227, 0.2582]], "relaxed_in": "r²SCAN+rVV10", "starting_structure": "a calculated one from the Alexandria database"}, "values": {"conductivity_W_per_m_K": 1.0, "conductivity_by_axis_W_per_m_K": {"a": 1.1, "b": 1.1, "c": 0.96}, "isotopically_pure_conductivity_W_per_m_K": 1.0, "conductivity_in_100_nm_grains_W_per_m_K": 0.81, "conductivity_by_axis_within_one_100_nm_grain_W_per_m_K": {"a": 0.86, "b": 0.86, "c": 0.71}, "frequency_below_which_heat_is_carried_in_100_nm_grains_cm-1": {"50%": 41, "90%": 108}, "percent_of_heat_by_the_lowest_three_branches_in_100_nm_grains": 71, "lattice_thermal_diffusivity_mm2_per_s": 0.74, "isochoric_heat_capacity_MJ_per_m3_K": 1.41, "heat_carriers": {"median_free_path_nm": 17, "median_speed_km_per_s": 1.9, "median_lifetime_ps": 8.0, "percent_of_heat_capacity_that_carries_half_the_heat": 0.77}, "frequency_below_which_heat_is_carried_cm-1": {"50%": 33, "90%": 94}, "percent_of_heat_by_frequency_cm-1": {"0 to 20": 29, "20 to 40": 31, "40 to 60": 19, "60 to 80": 8, "80 to 100": 5, "100 to 120": 3, "120 to 140": 1, "over 140": 5}, "percent_of_heat_by_branch": {"1": 26, "2": 22, "3": 29, "4": 1, "5": 4, "6": 4, "7 to 24": 13}, "modes_that_carry_the_most_heat": [{"branch": 3, "at": "q = (1/9, 0, 0)", "equivalent_wavevectors": 4, "frequency_cm-1": 19, "speed_km_per_s": 3.7, "lifetime_ps": 31, "percent_of_heat": 4.8}, {"branch": 1, "at": "q = (1/9, 0, 1/9)", "equivalent_wavevectors": 8, "frequency_cm-1": 13, "speed_km_per_s": 1.9, "lifetime_ps": 73, "percent_of_heat": 4.6}, {"branch": 3, "at": "q = (0, 0, 1/9)", "equivalent_wavevectors": 2, "frequency_cm-1": 16, "speed_km_per_s": 3.6, "lifetime_ps": 77, "percent_of_heat": 4.3}, {"branch": 1, "at": "q = (1/9, 0, 0)", "equivalent_wavevectors": 4, "frequency_cm-1": 12, "speed_km_per_s": 2.2, "lifetime_ps": 54, "percent_of_heat": 2.9}, {"branch": 3, "at": "q = (1/9, 0, 1/9)", "equivalent_wavevectors": 8, "frequency_cm-1": 26, "speed_km_per_s": 3.7, "lifetime_ps": 11, "percent_of_heat": 2.8}, {"branch": 2, "at": "q = (1/9, 0, 0)", "equivalent_wavevectors": 4, "frequency_cm-1": 12, "speed_km_per_s": 2.3, "lifetime_ps": 34, "percent_of_heat": 2.0}, {"branch": 3, "at": "q = (1/9, 1/9, 0)", "equivalent_wavevectors": 4, "frequency_cm-1": 28, "speed_km_per_s": 3.6, "lifetime_ps": 16, "percent_of_heat": 2.0}, {"branch": 2, "at": "q = (1/9, 0, 1/9)", "equivalent_wavevectors": 8, "frequency_cm-1": 15, "speed_km_per_s": 2.0, "lifetime_ps": 27, "percent_of_heat": 1.9}], "heat_capacity_weighted_anharmonic_linewidth_percent_of_frequency": 5.1, "cubic_forces_at_classical_thermal_displacements_percent_of_harmonic": 18, "four_phonon_percent_of_heat_carrying_phonons_scattering": 12, "tunnelling_percent_of_conductivity": 12}, "ground_state": {"method": "r²SCAN+rVV10", "program": "dft", "energy_above_hull_meV_per_atom": 57, "magnetic_order": "none"}, "notes_on_the_results": {"notes": ["The conductivity would be 13% higher without four-phonon scattering, and unchanged in the relaxation-time approximation.", "Our own correction for the longest sound waves, which phono3py's mesh samples poorly, gives 11% of the conductivity.", "The grains' walls are taken to scatter every phonon. The conductivity in grains includes 0.13 W/(m K) of tunnelling, which was calculated again with the walls' scattering added to the modes' widths. The values by axis within one grain include tunnelling.", "Tunnelling isn't calculated again for the mean values without four-phonon scattering and with one isotope of each element, but is held at 0.13 W/(m K).", "By the fitted force constants, the lowest optical mode at Γ is 59 cm⁻¹, moving the atoms mostly perpendicular to c, with 77% of its kinetic energy on Ba and 22% on S (16% on S2); and the lowest mode of the waves that double the cell, at q = (1/2, 0, 1/2), is 36 cm⁻¹, moving the atoms mostly perpendicular to c, with 50% of its kinetic energy on Ba, 32% on W and 17% on S (16% on S2). Under 40 cm⁻¹ the fit can be off by tens of cm⁻¹, and can hide a weak instability. A mode can be low because its atoms are heavy, so these shares needn't show which atom is held most loosely.", "At 300 K its phonons are strongly damped. Heat then also shifts their frequencies, which is left out, and can change the value by a third or more.", "A separate calculation of its harmonic spectrum, by frozen waves, found no imaginary mode at its own wavevectors.", "The remaining notes are on the crystal's structure and ground state.", "At its size, the gap in r²SCAN+rVV10 is typically 20 to 40% too narrow, by our tests, and can be under half the real one."]}, "run_times": {"this_property": ["Drawing of randomly displaced supercells: 1 s on 4 vCPUs (Intel Xeon).", "r²SCAN+rVV10 single point, 126 runs: from 4 s (24 atoms, 12 k-points) to 18 s (40 atoms, 16 k-points) on 16 vCPUs (AMD EPYC), summing to 17 min.", "r²SCAN+rVV10 single point, 18 runs (24 atoms, 9 k-points): 16 to 19 s each on 4 vCPUs (Intel Xeon), summing to 5.4 min.", "r²SCAN DFPT permittivity and Born charges with their ground state (8 atoms, 5×5×5 k-mesh, further k-points of its own for the field's response): 16 s on 16 vCPUs (AMD EPYC).", "phono3py and FourPhonon, phonon Boltzmann transport with three-phonon scattering and randomly sampled four-phonon processes, after a fit of force constants to given forces (8 atoms, 1,458 three-phonon q-points): 3.8 min on 16 vCPUs (AMD EPYC).", "Together these used 5.9 vCPU-hours."]}}